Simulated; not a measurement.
{"material": "P4/mmm TiAlN₂(001) [rock salt (100)] on R-3c InF₃(01-12)", "family": "metals on semiconductors and insulators", "design": {"substrate": "InF3", "film": "TiAlN2", "fit": 1}, "method": "One abrupt interface between two stoichiometric slabs in vacuum, at 0 K, with the film strained to the substrate. Indices are on the axes of each space group's standard setting. Each crystal was relaxed beforehand in r²SCAN+rVV10 in VASP. The learned potential PET-MAD ranked its faces and endings, and with D3 chose the arrangement, and but for magnetic metals and some other magnets set the film's thinning and inner displacements and each slab's far face, which DFT holds as they are. r²SCAN+rVV10 in our DFT code (PAW, 480 eV, dipole correction) relaxed up to 6 Å on each side of the interface, and the same atoms of each slab alone, for up to three pairs of endings. The values are those of the pair with the highest work of separation less the cost of its two cuts, which is the potential's less what the bare slabs gain in DFT. Band edges are those of the unstrained bulk crystals in HSE06, plus any spin–orbit shift from r²SCAN in VASP, lined up by the atoms' potentials in each slab's middle, and followed to the interface along any field there.", "check_against_measurements": {"summary": "The barriers were compared with published measurements on 249 pairs, whatever face was measured and with a pair's two barriers related by its measured gap, and were 0.45 eV off for electrons and 0.53 for holes (root mean square), with the largest misses on wide gaps. Their differences between two substrates under one metal beat predicting none, though for electrons only narrowly without the gaps of over 5 eV, but those between two metals on one substrate didn't: they were 0.44 eV off against 0.38, though 70% of those measured at 0.2 eV or more had the right sign. The works were compared with those of 62 pairs, mostly from liquid drops on ceramics or glass and then raised by 28% (the median by which the solid metals' calculated surface energies exceed their liquids' measured surface tensions), and were 0.76 J/m² too high on average, most of all on nitrides, SiC and diamond, and their differences were worse than predicting none (1.04 against 0.54 J/m²). The dipole is unchecked. Where two metals' barriers were calculated to differ by 0.65 eV or more, the measured difference was typically a third of that, so a ranking of metals is the calculation's, and may not hold in real contacts. The 25 electron barriers that were calculated at 0.6 eV or less, with 1.5 eV or more for holes, were 0.5 eV too low on average. About a fifth of the library was added after this comparison: most of its magnets, ordered alloys and semimetals, every crystal of over 24 atoms, and those with Pr, Nd or a noble gas. Eleven electron barriers with those metals, seven of them Cr's, were then 0.77 eV off, or 0.43 without Cr on BN, which was 2.2 eV too low. Three more were stopped unfinished.", "properties": {"electron barrier": {"bar": "missed, with an error in a change of substrate of 0.63 eV, against a bar of 0.40 and 1.31 for predicting no change", "least_change_taken_as_resolved": "0.65 eV"}, "hole barrier": {"bar": "missed, with an error in a change of substrate of 0.80 eV, against a bar of 0.40 and 1.71 for predicting no change", "least_change_taken_as_resolved": "0.8 eV"}}, "failed": {"a barrier's change between two metals on one substrate": "an error of 0.44 eV, against a bar of 0.40 and 0.38 for predicting no change", "work of separation": "an error in a change of 1.04 J/m², against a bar of 0.45 and 0.54 for predicting no change"}}, "known_limit": "Against measurements of liquid metals on crystals with a gap, this method's works of separation did worse than predicting no change. They are those of ideal, clean faces, and can be many times the measured ones, above all on diamond, SiC and nitrides. Our DFT code often warns that a k-mesh, which is shifted off Γ, lacks the crystal's symmetry. For 107 bulk crystals with that warning, the HSE06 gaps were within 0.1 eV of VASP's. Its effect on the slabs is untested.", "warnings": ["Under this face, TiAlN₂'s ordered cell has planes with unlike shares of Al and Ti, where a random alloy's are alike. So its bare levels and the values belong to this ordering and ending, and needn't be the alloy's.", "TiAlN₂ is a small ordered cell, which stands for a crystal whose mixed atoms are usually disordered.", "Nothing tests how far the two crystals would react in time, or whether this interface could be grown. Other faces, endings or oxygen contents can give very different values."], "caution": "Some of these results are doubtful; see the notes after them.", "substrate": {"formula": "InF3", "space_group": "R-3c", "lattice_lengths_A": [5.083, 5.083, 14.821], "face": "(01-12)", "cells_in_the_ending": 1, "outer_planes_before_relaxing": "F, F₂ at 1.3 Å, In₂ at 1.9 Å, F₂ at 2.5 Å (the cut goes through a plane of F₂, and leaves it partly filled, with F)", "on_the_relaxed_bare_face": "each element's outermost atom lies at a depth of 0.0 Å for F and 1.3 Å for In", "hse06_gap_eV": 6.44, "r2scan_rvv10_gap_without_spin_orbit_coupling_eV": 5.04, "spin_orbit_coupling_included": true, "bare_ionisation_energy_eV": 10.73, "bare_electron_affinity_eV": 4.3}, "film": {"formula": "TiAlN2", "space_group": "P4/mmm", "lattice_lengths_A": [2.923, 2.923, 4.207], "face": "(001)", "cells_in_the_ending": 1, "outer_planes_before_relaxing": "AlN, TiN at 2.1 Å", "on_the_relaxed_bare_face": "each element's outermost atom lies at a depth of 0.0 Å for N, 0.1 Å for Al and 2.1 Å for Ti", "note": "The lattice lengths are the unstrained crystal's, and the bare levels the strained film's.", "bare_work_function_eV": 2.72}, "fit": "10 cells of TiAlN₂(001) on 3 of InF₃(01-12), with [100] along [01-1-1], in 87.6 Å² and 240 atoms; the film is strained by +4.3% and −1.7% in the plane and −0.7% along its normal", "values": {"electron_barrier_eV": -0.08, "hole_barrier_eV": 6.51, "work_of_separation_J_per_m2": 2.35, "shortest_distance_across_A": 1.74, "interface_dipole_eV": -1.5}, "standard_errors": {"electron_barrier_eV": 0.2, "hole_barrier_eV": 0.2, "interface_dipole_eV": 0.2}, "definitions": {"electron_barrier_eV": "The substrate's conduction edge less the Fermi level.", "hole_barrier_eV": "The Fermi level less the substrate's valence edge.", "work_of_separation_J_per_m2": "The energy to part the interface into two relaxed slabs, with the film still strained.", "shortest_distance_across_A": "The shortest distance between an atom of the substrate and one of the film.", "interface_dipole_eV": "How far joining raises the film's levels against the substrate's, from where a common vacuum level puts them.", "standard_errors": "Rough allowances for tied endings, a field in a slab, charge in r²SCAN's bands or a semimetal's gap on the k-mesh. They aren't statistical, and leave out the method's own error."}, "search": ["the learned potential PET-MAD, with D3's dispersion, relaxed 32 placings of 2 pairs of endings, and has a work of separation of 2.45 J/m² for this one", "InF₃ ends, before relaxing and in one cell of its face, in F, F₂ at 1.3 Å, In₂ at 1.9 Å, F₂ at 2.5 Å (the cut goes through a plane of F₂, and leaves it partly filled, with F)", "TiAlN₂ ends, before relaxing and in one cell of its face, in AlN, TiN at 2.1 Å", "TiAlN₂'s indices are on its ordered cell's axes, and its (001) is the (100) face of its parent rock salt"], "other_endings": ["in the same DFT with TiAlN₂ ending in TiN, AlN at 2.1 Å, which ranks 0.37 J/m² behind: electron barrier 0.22 eV, hole barrier 6.21 eV, dipole −2.78 eV and work of separation 1.97 J/m², with a bare work function of 1.74 eV for TiAlN₂ and Ti–F nearest across (its joined cell's furthest atom, of F, moved 2.94 Å; less sure, for charge in r²SCAN's own bands, a rearranged joined cell, a rearranged bare slab and the start of a reaction or of mixing)"], "bonding": "shortest distance across 1.74 Å (Al–F, the film's atom first); contacts within 1.17 times their covalent radii and 0.7 Å of both atoms' shortest: Al–F 11.4 per nm² at 1.74–1.82 Å", "structure": {"cell_A": [[0.0, 5.746, 0.0], [-15.248, 0.0, 0.0], [0.0, 0.0, 44.8]], "symbols": "F F F In In F F F F F F In In F F F F F F In In F F F F F F In In F F F F F F In In F F F F F F In In F F F F F F In In F F F F F F In In F F F F F F In In F F F F F F In In F F F F F F In In F F F F F F In In F F F F F F In In F F F F F F In In F F F F F F In In F F F Ti N Al N Ti N Al N Ti N Al N Ti N Al N Ti N Al N Ti N Al N Ti N Al N Ti N Al N Ti N Al N Ti N Al N Ti N Al N Ti N Al N Ti N Al N Ti N Al N Ti N Al N Ti N Al N Ti N Al N Ti N Al N Ti N Al N Ti N Al N Ti N Al N Ti N Al N Ti N Al N Ti N Al N Ti N Al N Ti N Al N Ti N Al N Ti N Al N Ti N Al N Ti N Al N", "substrate_atoms": 120, "positions_from_the_learned_potential_A": [[-8.52, 5.46, 7.08], [-5.9, 0.68, 8.34], [-6.62, 3.51, 8.25], [-7.62, 5.3, 8.8], [-10.2, 2.41, 9.05], [-9.24, 4.13, 9.53], [-8.46, 1.41, 9.46], [-5.97, 2.15, 10.9], [-6.92, 5.04, 10.77], [-8.51, 2.97, 12.13], [-9.29, 0.09, 12.13], [-10.17, 1.88, 12.73], [-7.62, 4.75, 12.73], [-6.76, 0.8, 13.33], [-5.95, 3.67, 13.33], [-8.43, 4.44, 14.63], [-9.36, 1.56, 14.63], [-5.95, 5.2, 15.92], [-6.76, 2.33, 15.92], [-7.62, 4.12, 16.52], [-10.17, 1.25, 16.52], [-9.3, 3.04, 17.12], [-8.49, 0.17, 17.12], [-5.89, 0.94, 18.41], [-6.82, 3.81, 18.41], [-8.49, 1.71, 19.7], [-9.3, 4.58, 19.7], [-10.19, 0.63, 20.24], [-7.66, 3.53, 20.27], [-6.65, 5.24, 20.94], [-6.13, 2.28, 21.0], [-8.5, 3.78, 22.4], [-9.15, 0.52, 22.08], [-5.65, 3.82, 23.15], [-6.15, 0.54, 25.47], [-7.1, 2.02, 23.45], [-9.73, 5.1, 23.68], [-9.4, 0.65, 25.37], [-9.41, 3.72, 25.33], [-6.28, 3.64, 25.55], [-3.43, 5.46, 7.08], [-0.82, 0.68, 8.34], [-1.53, 3.51, 8.25], [-2.54, 5.3, 8.8], [-5.11, 2.41, 9.05], [-4.16, 4.13, 9.53], [-3.38, 1.41, 9.46], [-0.89, 2.15, 10.9], [-1.83, 5.04, 10.77], [-3.43, 2.97, 12.13], [-4.21, 0.09, 12.13], [-5.08, 1.88, 12.73], [-2.54, 4.75, 12.73], [-1.67, 0.8, 13.33], [-0.87, 3.67, 13.33], [-3.35, 4.44, 14.63], [-4.28, 1.56, 14.63], [-0.87, 5.2, 15.92], [-1.67, 2.33, 15.92], [-2.54, 4.12, 16.52], [-5.08, 1.25, 16.52], [-4.21, 3.04, 17.12], [-3.41, 0.17, 17.12], [-0.81, 0.94, 18.41], [-1.74, 3.81, 18.41], [-3.41, 1.71, 19.7], [-4.21, 4.58, 19.7], [-5.07, 0.63, 20.26], [-2.53, 3.52, 20.24], [-1.67, 5.3, 20.95], [-0.92, 2.37, 21.03], [-3.49, 2.89, 21.96], [-4.41, 0.49, 22.83], [-14.24, 3.71, 23.74], [-2.33, 4.36, 23.57], [-2.29, 1.72, 23.28], [-4.7, 4.94, 24.5], [-3.43, 0.59, 25.5], [-3.52, 3.51, 25.56], [-0.54, 3.69, 25.57], [-13.6, 5.46, 7.08], [-10.98, 0.68, 8.34], [-11.7, 3.51, 8.25], [-12.71, 5.3, 8.8], [-0.03, 2.41, 9.05], [-14.32, 4.13, 9.53], [-13.54, 1.41, 9.46], [-11.05, 2.15, 10.9], [-12.0, 5.04, 10.77], [-13.6, 2.97, 12.13], [-14.38, 0.09, 12.13], [-15.25, 1.88, 12.73], [-12.71, 4.75, 12.73], [-11.84, 0.8, 13.33], [-11.03, 3.67, 13.33], [-13.51, 4.44, 14.63], [-14.44, 1.56, 14.63], [-11.03, 5.2, 15.92], [-11.84, 2.33, 15.92], [-12.71, 4.12, 16.52], [-15.25, 1.25, 16.52], [-14.38, 3.04, 17.12], [-13.57, 0.17, 17.12], [-10.97, 0.94, 18.41], [-11.9, 3.81, 18.41], [-13.57, 1.71, 19.7], [-14.38, 4.58, 19.7], [-15.22, 0.63, 20.27], [-12.66, 3.48, 20.26], [-11.82, 5.26, 20.96], [-10.91, 2.48, 20.8], [-13.24, 2.44, 21.99], [-14.67, 0.23, 22.32], [-11.18, 3.75, 23.24], [-11.28, 0.82, 23.44], [-12.57, 2.37, 23.9], [-0.47, 5.12, 23.93], [-0.21, 0.73, 25.54], [-12.44, 3.64, 25.56], [-12.75, 0.9, 25.45], [-4.89, 5.03, 37.68], [-6.41, 3.6, 37.72], [-6.41, 3.6, 35.69], [-4.89, 5.04, 35.69], [-4.88, 5.04, 33.63], [-6.41, 3.6, 33.63], [-6.42, 3.6, 31.54], [-4.89, 5.03, 31.59], [-4.89, 5.03, 29.44], [-6.42, 3.59, 29.52], [-6.41, 3.56, 27.29], [-4.86, 5.01, 27.49], [-1.84, 5.03, 37.68], [-3.36, 3.6, 37.72], [-3.36, 3.6, 35.69], [-1.84, 5.04, 35.69], [-1.83, 5.04, 33.63], [-3.36, 3.6, 33.63], [-3.36, 3.6, 31.56], [-1.83, 5.04, 31.59], [-1.84, 5.04, 29.46], [-3.36, 3.59, 29.56], [-3.35, 3.56, 27.33], [-1.86, 5.05, 27.5], [-14.04, 5.03, 37.68], [-0.31, 3.6, 37.72], [-0.31, 3.6, 35.69], [-14.03, 5.04, 35.69], [-14.03, 5.04, 33.63], [-0.31, 3.6, 33.63], [-0.3, 3.6, 31.55], [-14.03, 5.04, 31.58], [-14.03, 5.05, 29.44], [-0.31, 3.61, 29.54], [-0.32, 3.61, 27.3], [-14.03, 5.06, 27.48], [-10.99, 5.03, 37.68], [-12.51, 3.6, 37.72], [-12.51, 3.6, 35.69], [-10.98, 5.04, 35.69], [-10.98, 5.04, 33.63], [-12.51, 3.6, 33.63], [-12.49, 3.61, 31.54], [-10.99, 5.04, 31.58], [-10.97, 5.05, 29.41], [-12.49, 3.61, 29.51], [-12.52, 3.63, 27.32], [-10.99, 5.08, 27.42], [-7.94, 5.03, 37.68], [-9.46, 3.6, 37.72], [-9.46, 3.6, 35.69], [-7.94, 5.04, 35.69], [-7.93, 5.04, 33.63], [-9.46, 3.6, 33.63], [-9.46, 3.6, 31.55], [-7.94, 5.04, 31.58], [-7.95, 5.04, 29.41], [-9.46, 3.6, 29.54], [-9.44, 3.6, 27.13], [-7.94, 5.04, 27.44], [-4.89, 2.16, 37.68], [-6.41, 0.73, 37.72], [-6.41, 0.73, 35.69], [-4.89, 2.16, 35.69], [-4.88, 2.16, 33.63], [-6.41, 0.73, 33.63], [-6.42, 0.72, 31.55], [-4.89, 2.16, 31.59], [-4.9, 2.15, 29.45], [-6.42, 0.72, 29.54], [-6.4, 0.71, 27.24], [-4.9, 2.12, 27.5], [-1.84, 2.16, 37.68], [-3.36, 0.73, 37.72], [-3.36, 0.73, 35.69], [-1.84, 2.16, 35.69], [-1.83, 2.16, 33.63], [-3.36, 0.73, 33.63], [-3.36, 0.72, 31.56], [-1.83, 2.16, 31.59], [-1.84, 2.16, 29.46], [-3.37, 0.72, 29.57], [-3.35, 0.71, 27.31], [-1.87, 2.14, 27.48], [-14.04, 2.16, 37.68], [-0.31, 0.73, 37.72], [-0.31, 0.73, 35.69], [-14.03, 2.16, 35.69], [-14.03, 2.16, 33.63], [-0.31, 0.73, 33.63], [-0.3, 0.73, 31.56], [-14.03, 2.17, 31.59], [-14.02, 2.17, 29.44], [-0.31, 0.73, 29.55], [-0.32, 0.74, 27.32], [-14.07, 2.21, 27.48], [-10.99, 2.16, 37.68], [-12.51, 0.73, 37.72], [-12.51, 0.73, 35.69], [-10.98, 2.16, 35.69], [-10.98, 2.16, 33.63], [-12.51, 0.73, 33.63], [-12.49, 0.74, 31.54], [-10.98, 2.17, 31.58], [-10.96, 2.17, 29.4], [-12.5, 0.74, 29.54], [-12.54, 0.74, 27.21], [-10.94, 2.17, 27.41], [-7.94, 2.16, 37.68], [-9.46, 0.73, 37.72], [-9.46, 0.73, 35.69], [-7.94, 2.16, 35.69], [-7.93, 2.16, 33.63], [-9.46, 0.73, 33.63], [-9.46, 0.73, 31.55], [-7.94, 2.16, 31.58], [-7.95, 2.16, 29.42], [-9.46, 0.73, 29.55], [-9.45, 0.73, 27.17], [-7.93, 2.15, 27.4]], "relaxed_positions_A": [[-8.52, 5.46, 7.08], [-5.9, 0.68, 8.34], [-6.62, 3.51, 8.25], [-7.62, 5.3, 8.8], [-10.2, 2.41, 9.05], [-9.24, 4.13, 9.53], [-8.46, 1.41, 9.46], [-5.97, 2.15, 10.9], [-6.92, 5.04, 10.77], [-8.51, 2.97, 12.13], [-9.29, 0.09, 12.13], [-10.17, 1.88, 12.73], [-7.62, 4.75, 12.73], [-6.76, 0.8, 13.33], [-5.95, 3.67, 13.33], [-8.43, 4.44, 14.63], [-9.36, 1.56, 14.63], [-5.95, 5.2, 15.92], [-6.76, 2.33, 15.92], [-7.62, 4.12, 16.52], [-10.17, 1.25, 16.52], [-9.3, 3.04, 17.12], [-8.49, 0.17, 17.12], [-5.89, 0.94, 18.41], [-6.82, 3.81, 18.41], [-8.49, 1.71, 19.7], [-9.3, 4.58, 19.7], [-10.18, 0.64, 20.28], [-7.68, 3.53, 20.32], [-6.65, 5.25, 20.95], [-6.11, 2.31, 21.02], [-8.48, 3.76, 22.43], [-9.13, 0.51, 22.1], [-5.61, 3.89, 23.26], [-6.3, 0.64, 25.55], [-7.05, 2.12, 23.48], [-9.78, 5.12, 23.72], [-9.41, 0.67, 25.39], [-9.4, 3.73, 25.36], [-6.39, 3.65, 25.6], [-3.43, 5.46, 7.08], [-0.82, 0.68, 8.34], [-1.53, 3.51, 8.25], [-2.54, 5.3, 8.8], [-5.11, 2.41, 9.05], [-4.16, 4.13, 9.53], [-3.38, 1.41, 9.46], [-0.89, 2.15, 10.9], [-1.83, 5.04, 10.77], [-3.43, 2.97, 12.13], [-4.21, 0.09, 12.13], [-5.08, 1.88, 12.73], [-2.54, 4.75, 12.73], [-1.67, 0.8, 13.33], [-0.87, 3.67, 13.33], [-3.35, 4.44, 14.63], [-4.28, 1.56, 14.63], [-0.87, 5.2, 15.92], [-1.67, 2.33, 15.92], [-2.54, 4.12, 16.52], [-5.08, 1.25, 16.52], [-4.21, 3.04, 17.12], [-3.41, 0.17, 17.12], [-0.81, 0.94, 18.41], [-1.74, 3.81, 18.41], [-3.41, 1.71, 19.7], [-4.21, 4.58, 19.7], [-5.07, 0.64, 20.29], [-2.55, 3.5, 20.3], [-1.73, 5.31, 20.92], [-0.96, 2.31, 21.02], [-3.52, 2.65, 21.98], [-4.31, 0.41, 23.07], [-14.05, 3.94, 23.81], [-1.7, 3.59, 23.29], [-2.26, 1.49, 23.23], [-4.88, 5.01, 24.77], [-3.42, 0.7, 25.52], [-3.43, 3.64, 25.48], [-0.48, 3.74, 25.59], [-13.6, 5.46, 7.08], [-10.98, 0.68, 8.34], [-11.7, 3.51, 8.25], [-12.71, 5.3, 8.8], [-0.03, 2.41, 9.05], [-14.32, 4.13, 9.53], [-13.54, 1.41, 9.46], [-11.05, 2.15, 10.9], [-12.0, 5.04, 10.77], [-13.6, 2.97, 12.13], [-14.38, 0.09, 12.13], [-15.25, 1.88, 12.73], [-12.71, 4.75, 12.73], [-11.84, 0.8, 13.33], [-11.03, 3.67, 13.33], [-13.51, 4.44, 14.63], [-14.44, 1.56, 14.63], [-11.03, 5.2, 15.92], [-11.84, 2.33, 15.92], [-12.71, 4.12, 16.52], [-15.25, 1.25, 16.52], [-14.38, 3.04, 17.12], [-13.57, 0.17, 17.12], [-10.97, 0.94, 18.41], [-11.9, 3.81, 18.41], [-13.57, 1.71, 19.7], [-14.38, 4.58, 19.7], [-15.21, 0.62, 20.29], [-12.67, 3.48, 20.3], [-11.83, 5.28, 20.93], [-10.9, 2.5, 20.79], [-13.32, 2.46, 22.01], [-14.64, 0.19, 22.25], [-11.16, 3.72, 23.21], [-11.31, 0.83, 23.4], [-12.59, 2.39, 23.93], [-0.48, 5.13, 23.92], [-0.19, 0.78, 25.54], [-12.34, 3.63, 25.61], [-12.68, 0.91, 25.49], [-4.89, 5.06, 37.74], [-6.41, 3.63, 37.78], [-6.4, 3.63, 35.75], [-4.88, 5.07, 35.75], [-4.88, 5.06, 33.69], [-6.41, 3.63, 33.69], [-6.41, 3.62, 31.59], [-4.89, 5.06, 31.6], [-4.88, 5.06, 29.45], [-6.42, 3.62, 29.54], [-6.45, 3.59, 27.37], [-4.86, 5.04, 27.43], [-1.84, 5.06, 37.74], [-3.36, 3.63, 37.78], [-3.35, 3.63, 35.75], [-1.83, 5.07, 35.75], [-1.83, 5.06, 33.69], [-3.36, 3.63, 33.69], [-3.36, 3.63, 31.6], [-1.83, 5.07, 31.63], [-1.83, 5.07, 29.47], [-3.36, 3.63, 29.58], [-3.32, 3.6, 27.3], [-1.85, 5.09, 27.51], [-14.04, 5.06, 37.74], [-0.31, 3.63, 37.78], [-0.3, 3.63, 35.75], [-14.03, 5.07, 35.75], [-14.03, 5.06, 33.69], [-0.31, 3.63, 33.69], [-0.3, 3.63, 31.6], [-14.03, 5.07, 31.62], [-14.02, 5.08, 29.48], [-0.31, 3.64, 29.57], [-0.3, 3.65, 27.32], [-14.01, 5.09, 27.51], [-10.99, 5.06, 37.74], [-12.51, 3.63, 37.78], [-12.5, 3.63, 35.75], [-10.98, 5.07, 35.75], [-10.98, 5.06, 33.69], [-12.51, 3.63, 33.69], [-12.49, 3.63, 31.59], [-10.99, 5.07, 31.62], [-10.96, 5.07, 29.45], [-12.49, 3.63, 29.55], [-12.52, 3.66, 27.35], [-10.96, 5.09, 27.47], [-7.94, 5.06, 37.74], [-9.46, 3.63, 37.78], [-9.45, 3.63, 35.75], [-7.93, 5.07, 35.75], [-7.93, 5.06, 33.69], [-9.46, 3.63, 33.69], [-9.46, 3.63, 31.6], [-7.92, 5.06, 31.62], [-7.96, 5.06, 29.46], [-9.46, 3.63, 29.6], [-9.46, 3.63, 27.16], [-7.96, 5.06, 27.49], [-4.89, 2.19, 37.74], [-6.41, 0.75, 37.78], [-6.4, 0.76, 35.75], [-4.88, 2.19, 35.75], [-4.88, 2.19, 33.69], [-6.41, 0.76, 33.69], [-6.41, 0.75, 31.58], [-4.89, 2.19, 31.62], [-4.88, 2.18, 29.46], [-6.41, 0.75, 29.54], [-6.44, 0.76, 27.35], [-4.88, 2.17, 27.51], [-1.84, 2.19, 37.74], [-3.36, 0.75, 37.78], [-3.35, 0.76, 35.75], [-1.83, 2.19, 35.75], [-1.83, 2.19, 33.69], [-3.36, 0.76, 33.69], [-3.36, 0.75, 31.6], [-1.83, 2.19, 31.62], [-1.83, 2.2, 29.49], [-3.36, 0.75, 29.58], [-3.32, 0.77, 27.33], [-1.85, 2.19, 27.5], [-14.04, 2.19, 37.74], [-0.31, 0.75, 37.78], [-0.3, 0.76, 35.75], [-14.03, 2.19, 35.75], [-14.03, 2.19, 33.69], [-0.31, 0.76, 33.69], [-0.3, 0.76, 31.6], [-14.03, 2.2, 31.62], [-14.02, 2.2, 29.47], [-0.3, 0.76, 29.57], [-0.29, 0.78, 27.31], [-14.04, 2.23, 27.51], [-10.99, 2.19, 37.74], [-12.51, 0.75, 37.78], [-12.5, 0.76, 35.75], [-10.98, 2.19, 35.75], [-10.98, 2.19, 33.69], [-12.51, 0.76, 33.69], [-12.49, 0.76, 31.59], [-10.98, 2.2, 31.62], [-10.96, 2.19, 29.44], [-12.49, 0.77, 29.57], [-12.52, 0.77, 27.25], [-10.92, 2.19, 27.47], [-7.94, 2.19, 37.74], [-9.46, 0.75, 37.78], [-9.45, 0.76, 35.75], [-7.93, 2.19, 35.75], [-7.93, 2.19, 33.69], [-9.46, 0.76, 33.69], [-9.46, 0.75, 31.6], [-7.92, 2.19, 31.62], [-7.97, 2.19, 29.47], [-9.46, 0.75, 29.6], [-9.46, 0.75, 27.2], [-7.95, 2.18, 27.46]], "largest_force_eV_per_A": 0.07}, "notes_on_the_results": {"warnings": ["InF₃'s bare levels, and so the dipole, are those of its partly filled plane, and may be far from a real surface's. So may the line-up, where the crystals hardly bond.", "The Fermi level has reached r²SCAN's own conduction band, whose carriers hold it back, so the barriers are less sure. The edges are read just behind the relaxed atoms.", "A negative barrier's size isn't reliable, since the edges were corrected after the charge had settled, and the k-mesh misses the band's extremum. It means that there is little or no barrier, and that the other is about the gap.", "The joined cell has rearranged, moving an atom of F in InF₃ by 3.2 Å, and another search could end elsewhere.", "The crystals have begun to react or mix, and the values include that. These atoms have lost at least half of their shortest bonds to their own crystal, and are bonded to the other: 5 F of InF₃ (from In to Al).", "Alone, the slab of InF₃ has rearranged, moving an atom of F by 2.1 Å. Its bare levels are that slab's, and the work is measured against it.", "The calculated cell of InF₃ differs in shape from its measured one by over 5%, so the fit and the strains may not be the real crystal's."]}, "run_times": ["structure search with the learned potential PET-MAD and D3 (240 atoms): 578 s on 16 vCPUs (AMD EPYC).", "r²SCAN+rVV10 potentials and edges of a bulk crystal in our DFT code (8 atoms): 10 s on 16 vCPUs (AMD EPYC).", "HSE06 band edges of a bulk crystal in our DFT code (8 atoms): 8 s on 16 vCPUs (Intel Xeon).", "r²SCAN+rVV10 relaxation of a slab in our DFT code, 6 runs (120 to 240 atoms): 122 to 3,925 s each on 16 vCPUs (Intel Xeon).", "r²SCAN+rVV10 single point of a slab in our DFT code, 5 runs (120 to 240 atoms): 80 to 419 s each on 16 vCPUs (Intel Xeon)."]}